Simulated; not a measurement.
{"formula": "RbTiIO6", "space_group": "P312", "property": "Bader charges", "method": {"name": "r²SCAN, with Bader's analysis of the density", "program": "our DFT code", "known_error": "In our tests on over 100 crystals, our DFT code's and VASP's mean charges of an element differed by 0.01 e in the median, and by about 0.3 e at most, in perchlorates, where our DFT code's match a calculation with all the electrons."}, "notes": ["A Bader charge is not an oxidation state: in a salt it's usually smaller, and in an alloy it also counts how the atoms share the space.", "Our own script averages the atoms' charges, and gives any maximum of the density on a bond between two like atoms of a non-metal or metalloid to those atoms.", "The values leave out spin–orbit coupling.", "The remaining notes are on the crystal's structure and ground state.", "The gap in r²SCAN is typically 20 to 30% too narrow, by our tests."], "values": {"mean_charges_e": {"Rb": 0.92, "Ti": 2.35, "I": 3.62, "O": -1.15}, "mean_basin_volumes_Å3": {"Rb": 27.1, "Ti": 7.0, "I": 8.6, "O": 16.0}}, "structure": {"cell": {"a": 5.178, "c": 6.319}, "sites": [["Rb", "1a", 0, 0, 0], ["Ti", "1d", "1/3", "2/3", 0.5], ["I", "1f", "2/3", "1/3", 0.5], ["O", "6l", 0.3944, 0.0123, 0.6699]], "relaxed_in": "r²SCAN", "starting_structure": "a calculated one, made by putting other elements into a structure from the Materials Project or the Crystallography Open Database and relaxing it with the learned potential PET-OMat"}, "ground_state": {"method": "r²SCAN", "program": "our DFT code", "energy_above_hull_meV_per_atom": 22, "magnetic_order": "none"}, "notes_on_the_results": {"notes": ["The basins leave out 6% of the cell, where the density is under 0.001 electrons per bohr³."]}, "run_times": {"this_property": ["Our DFT code, r²SCAN single point with Bader charges (9 atoms, 294 k-points): 14 s on 4 vCPUs (Intel Xeon)."]}}